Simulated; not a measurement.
{"formula": "Sc3RhGa12", "space_group": "P4/mmm", "property": "electric field gradients and quadrupole couplings", "method": {"name": "r²SCAN", "program": "dft", "known_error": "In our tests on 74 crystals, 83 quadrupole couplings of various elements lay typically 10% from the measured ones, and within 25% four times in five, though small ones can be far off."}, "notes": ["The gradients are for atoms at rest. Vzz is the tensor's principal value of largest size. A coupling is the size of eQVzz/h, for the isotope's tabulated quadrupole moment Q (Stone, IAEA, INDC(NDS)-0833, 2021). A site's number counts its element's sites in the structure's order."], "caution": "Some of these results are doubtful; see the notes after them.", "structure": {"cell": {"a": 4.067, "c": 15.855}, "sites": [["Sc", "1a", 0, 0, 0], ["Sc", "2g", 0, 0, 0.2571], ["Rh", "1b", 0, 0, 0.5], ["Ga", "1c", 0.5, 0.5, 0], ["Ga", "1d", 0.5, 0.5, 0.5], ["Ga", "2h", 0.5, 0.5, 0.2574], ["Ga", "4i", 0, 0.5, 0.1285], ["Ga", "4i", 0, 0.5, 0.3888]], "relaxed_in": "r²SCAN", "starting_structure": "a calculated one from the Alexandria database"}, "values": {"sites": {"Sc1": {"Vzz_1e21_V_per_m2": null}, "Sc2": {"Vzz_1e21_V_per_m2": 0.51, "asymmetry": 0.0, "isotope": "45Sc", "quadrupole_coupling_size_MHz": 2.7, "highest_NQR_line_MHz": 0.579}, "Rh": {"Vzz_1e21_V_per_m2": 1.52, "asymmetry": 0.0}, "Ga1": {"Vzz_1e21_V_per_m2": 6.89, "asymmetry": 0.0, "Vzz_axis": "along c", "isotope": "69Ga", "quadrupole_coupling_size_MHz": 28.5, "highest_NQR_line_MHz": 14.2}, "Ga2": {"Vzz_1e21_V_per_m2": -4.77, "asymmetry": 0.0, "Vzz_axis": "along c", "isotope": "69Ga", "quadrupole_coupling_size_MHz": 19.7, "highest_NQR_line_MHz": 9.86}, "Ga3": {"Vzz_1e21_V_per_m2": 6.71, "asymmetry": 0.0, "Vzz_axis": "along c", "isotope": "69Ga", "quadrupole_coupling_size_MHz": 27.7, "highest_NQR_line_MHz": 13.9}, "Ga4": {"Vzz_1e21_V_per_m2": 6.76, "asymmetry": 0.13, "Vzz_axis": "at right angles to c", "isotope": "69Ga", "quadrupole_coupling_size_MHz": 28.0, "highest_NQR_line_MHz": 14.0}, "Ga5": {"Vzz_1e21_V_per_m2": 3.83, "asymmetry": 0.07, "Vzz_axis": "at right angles to c", "isotope": "69Ga", "quadrupole_coupling_size_MHz": 15.8, "highest_NQR_line_MHz": 7.92}}}, "ground_state": {"method": "r²SCAN", "program": "dft", "energy_above_hull_meV_per_atom": 90, "magnetic_order": "none"}, "notes_on_the_results": {"notes": ["In 10²¹ V/m², Vzz comes out as −0.1 (asymmetry 0.00) at Sc1. That isn't given as a value, since it changes much with the k-points.", "By Löwdin's projections, Ga1's p orbital along the axis of Vzz holds 0.59 electrons, and the two across it 0.77 each on average; Ga3's p orbital along the axis of Vzz holds 0.58 electrons, and the two across it 0.76 each on average; Ga4's p orbital along the axis of Vzz holds 0.60 electrons, and the two across it 0.77 each on average. These counts move charge from anions to cations, so they compare only between sites with like neighbours, and to about 0.03 electron. In our tests an imbalance of under 0.2 electron followed the gradient poorly.", "At Sc2 and Rh, a coarser mesh of k-points may change the gradient by up to a quarter, or by 0.04 × 10²¹ V/m² where it is small."]}, "run_times": {"this_property": ["r²SCAN single point with electric field gradients (16 atoms, 726 k-points): 18 s on 16 vCPUs (Intel Xeon).", "r²SCAN single point with electric field gradients (16 atoms, 324 k-points): 41 s on 4 vCPUs (Intel Xeon).", "r²SCAN single point (16 atoms, 768 k-points): 33 s on 16 vCPUs (Intel Xeon).", "Together these used 16 vCPU-minutes."]}}